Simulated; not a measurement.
{"formula": "YbCdTiSbO7", "space_group": "Imma", "property": "orbital make-up of the electronic states", "method": {"name": "r²SCAN, with Löwdin's projections of the states", "program": "our DFT code", "known_error": "In our tests on 61 crystals, our DFT code and VASP agreed within 0.05 eV on a centre and 1 point on a share nine times in ten, but another choice of orbitals often changes a share by 10 to 60% of itself, and typically moves a centre by 0.1 eV, or by 0.3 for an early metal's d and 0.7 for a metal's p."}, "notes": ["Our DFT code projects the states on free atoms' orbitals, made orthogonal by Löwdin's method, and our own script averages over energy, so counts and shares are approximate.", "A shell's centre is the mean energy of the middle 80% of its filled states, over all its element's atoms, and its marks are the means around their 10% and 90% points. Its count includes its share of the bonds, so a formally empty shell has one too.", "What a shell has below the lowest energy that is counted, as in the 2s bands of N, O and F, is left out, so its count can be short.", "In our tests against measurement (in arXiv:1505.05245 and arXiv:2007.11150), r²SCAN put the d states of Zn and Cd 1.6 to 3.2 eV too high.", "Energies are from the valence-band top, and states are counted down to −12 eV, or −17 for Cd 4d and Sb 5s. A shell may have gaps between its marks, so its centre is a mean and needn't be a level. Weight in a distant band can pull a mark far out, and the centre too.", "The shares of the highest filled and the lowest empty state are means over any states that are degenerate with them. Those within 0.3 eV can differ, since a flatter band nearby can outweigh that state.", "The rest of the states lies in shells that aren't named, such as most elements' outer s, or in no orbital, as between the atoms. Most metals' empty p shells aren't projected on, so their neighbours' counts and shares take in part of that weight.", "The d shell of Yb is wide enough to take in part of the neighbours' states, so its weight in the filled states can be too high.", "These states are calculated without spin–orbit coupling, which would split Sb 5p and Yb 4f.", "The remaining notes are on the crystal's structure and ground state.", "r²SCAN binds trivalent Yb too weakly, by about 0.6 eV for each Yb atom beyond its usual error, and divalent YbCl₂ by 0.4, in our tests against measurement. It also puts Yb's filled 4f levels too high, which narrows the gap of a compound of divalent Yb or closes it.", "Beside the open 4f shell of trivalent Ce, Eu or Yb, the gap in r²SCAN usually opens at the 4f levels, and was 4 to 8 times too narrow in our tests on five oxides.", "With spin–orbit coupling a gap in r²SCAN is usually too narrow, so it needn't be nearer the real one than the gap without.", "r²SCAN can choose the wrong magnetic order, or give one to a crystal that really has none."], "caution": "The crystal's structure or ground state is in some doubt; see the notes after the results.", "values": {"filled_shells": {"Yb 5d": {"electrons_per_atom": 1.1, "centre_eV": -3.05, "lower_mark_eV": -5.2, "upper_mark_eV": -1.3}, "Yb 4f": {"electrons_per_atom": 13.1, "centre_eV": -1.41, "lower_mark_eV": -2.5, "upper_mark_eV": -0.4}, "Cd 4d": {"electrons_per_atom": 9.9, "centre_eV": -6.47, "lower_mark_eV": -6.8, "upper_mark_eV": -5.0}, "Ti 3d": {"electrons_per_atom": 1.9, "centre_eV": -3.57, "lower_mark_eV": -5.4, "upper_mark_eV": -1.7}, "Sb 5s": {"electrons_per_atom": 0.6, "centre_eV": -8.29, "lower_mark_eV": -8.9, "upper_mark_eV": -5.6}, "Sb 5p": {"electrons_per_atom": 1.0, "centre_eV": -4.99, "lower_mark_eV": -6.6, "upper_mark_eV": -2.7}, "O 2p": {"electrons_per_atom": 5.0, "centre_eV": -2.58, "lower_mark_eV": -5.4, "upper_mark_eV": -0.9}}, "shares_within_0.3_eV_of_the_valence_band_top_percent": {"Yb 4f": 69, "O 2p": 28, "Cd 4d": 1, "Yb 5d": 1, "the rest": 1}, "shares_within_0.3_eV_of_the_conduction_band_bottom_percent": {"Yb 4f": 87, "O 2p": 11, "the rest": 1}, "shares_of_the_highest_filled_state_percent": {"Yb 4f": 56, "O 2p": 41, "the rest": 1}, "shares_of_the_lowest_empty_state_percent": {"Yb 4f": 93, "O 2p": 6, "the rest": 1}, "other_spins_edge_below_the_valence_band_top_eV": 0.43, "other_spins_edge_above_the_conduction_band_bottom_eV": 2.14, "top_and_bottom_have_opposite_spins": false}, "structure": {"cell": {"a": 7.089, "b": 7.317, "c": 10.157}, "sites": [["Yb", "4a", 0, 0, 0], ["Cd", "4c", 0.25, 0.25, 0.25], ["Ti", "4d", 0.25, 0.25, 0.75], ["Sb", "4b", 0, 0, 0.5], ["O", "4e", 0, 0.25, 0.1187], ["O", "4e", 0, 0.25, 0.4206], ["O", "4e", 0, 0.25, 0.8236], ["O", "16j", 0.2065, 0.0549, 0.6216]], "relaxed_in": "r²SCAN", "starting_structure": "a calculated one from the Alexandria database"}, "ground_state": {"method": "r²SCAN", "program": "our DFT code", "energy_above_hull_meV_per_atom": 0, "magnetic_order": "ferromagnetic", "kind_of_order_is_decided_in_this_method": false}, "notes_on_the_results": {"notes": ["The remaining notes are on the crystal's structure and ground state.", "The magnetic order is undecided, since the lowest states are too close to rank with confidence."]}, "run_times": {"this_property": ["Our DFT code, r²SCAN single point with density of states (22 atoms, 5×5×5 k-mesh, 10×10×10 k-mesh for the density of states, spin-polarised): 2.4 min on 16 vCPUs (Intel Xeon)."]}}